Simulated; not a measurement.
{"formula": "AgBiZnO4", "space_group": "Imma", "property": "optical response and colour of a metal", "method": {"name": "r²SCAN", "program": "dft", "known_error": "In our tests on 21 metals, its reflectance near 633 nm missed the measured one by 4 percentage points in the median, but by 19 to 28 in copper, TiN and AuAl₂, and in an earlier test by 38 in VN."}, "notes": ["The spectrum is that of independent particles, without local fields or spin–orbit coupling. The free electrons' damping isn't calculated, but taken as 0.1 eV. The transitions between bands are smeared by 0.1 eV, and their lifetimes, which would smooth peaks and dips, are left out.", "A reflectance is a flat surface's at normal incidence, and the colour is that of its mirror reflection in daylight. They and ε are means over polarisations. The film is free-standing and has that mean ε, and the sunlight is AM1.5G. The sphere is far smaller than the wavelength, and a value for a range is a mean over photon energy. The dip is the lowest clear local minimum from 390 to 750 nm, and its place is only rough.", "The remaining notes are on the crystal's structure and ground state.", "r²SCAN puts Cu's and Ag's filled d levels too high, so such a compound's gap is typically 0.8 to 1.5 eV too narrow, and can close."], "caution": "Some of these results are doubtful; see the notes after them.", "structure": {"cell": {"a": 6.229, "b": 6.68, "c": 9.258}, "sites": [["Ag", "4e", 0, 0.25, 0.657], ["Bi", "4a", 0, 0, 0], ["Zn", "4c", 0.25, 0.25, 0.25], ["O", "8h", 0, 0.0414, 0.2242], ["O", "8i", 0.2252, 0.25, 0.0069]], "relaxed_in": "r²SCAN", "starting_structure": "a calculated one from the Alexandria database"}, "values": {"unscreened_plasma_energy_of_free_electrons_eV": null, "polarisation_of_plasmon_and_onset": "none, as they are those of the mean ε", "lowest_plasmon_eV": null, "interband_onset_eV": null, "reflectance_percent": {"450 nm": 11, "550 nm": 19, "633 nm": 18, "650 nm": 19}, "permittivity_at_633_nm": {"ε1": 4.4, "ε2": 3.2}, "dip_in_reflectance": {"wavelength_nm": 450, "reflectance_percent": 11}, "interband_ε2": {"0.5 eV": 5.0, "0.75 eV": 4.4, "1 eV": 4.2, "1.25 eV": 3.9, "1.5 eV": 3.4, "2 eV": 3.3, "3 eV": 1.2, "5 eV": 2.2}, "colour_CIELAB": {"L*": 49, "a*": 0, "b*": 15, "C*": 15}, "sunlight_absorbed_by_an_opaque_piece_percent": 81, "daylight_through_a_10_nm_film_percent": 71, "width_of_hyperbolic_range_eV": 0.0, "absorption_of_a_small_sphere_in_water_um2_per_um3": {"400 to 700 nm": 10, "700 to 1350 nm": 6.0}, "mean_interband_ε2_from_800_to_2500_nm": 4.1}, "ground_state": {"method": "r²SCAN", "program": "dft", "energy_above_hull_meV_per_atom": 80, "magnetic_order": "none"}, "notes_on_the_results": {"notes": ["In this method it is a semimetal, whose few free carriers depend on how the Fermi level is smeared. Their plasma energy comes out about 0.5 eV (0.5 along a, 0.4 along b and 0.5 along c), which is too rough to count as a value, and the plasmon gets none either.", "Up to 8 eV, the mean ε₂ of the transitions between bands has local peaks of 2.0 at 4.1 eV, 5.7 at 5.8 eV and 4.7 at 6.9 eV. It is already over 1 at 0.3 eV, the lowest energy that is looked at, so no onset is given.", "At 633 nm, depending on the polarisation, it reflects 18% along a, 16% along b and 22% along c, a contrast of 6 points.", "Between 0.5 and 5 eV, a small sphere of it in water absorbs with its most prominent peak at 2.28 eV, where its cross-section for each volume is 16 μm² per μm³ and ε is 2.0 + 3.7i for the polarisation that absorbs most. The sphere's plasmon needs ε₁ near −3.5 and a small ε₂.", "From 5.83 eV to 5.98 eV, ε₁ is negative for one polarisation and positive for another. But to count as hyperbolic it has to be larger in size than ε₂ in both, and no such range is 0.05 eV wide. Within that stretch it comes nearest at 5.88 eV, where ε is 4.3 + 1.9i along a, 4.7 + 3.6i along b and −0.95 + 7.1i along c.", "The remaining notes are on the crystal's structure and ground state.", "Spin–orbit coupling takes the ground state's density of states at the Fermi level from 0.08 to 0.00 per eV per atom."]}, "run_times": {"this_property": ["r²SCAN single point with independent-particle optics (14 atoms, 7×7×7 k-mesh, 131 bands, k·p interpolation between the k-points): 2.1 min on 4 vCPUs (AMD EPYC)."]}}